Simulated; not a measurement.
{"formula": "Y2Mg2In", "space_group": "Cmmm", "property": "magnetic ground state among collinear orders", "method": {"name": "r²SCAN", "program": "dft", "known_error": "On metals with no moment on V to Ni or in an f shell in our tests, it told rightly whether a magnet has a net moment or is an antiferromagnet in 4 of 7, gave moments to 7 of 18 that have no magnetic order, and made weak magnets' moments several times too large. Its competing phases and elements may have used any of our builds. Put on one zero, their energies agreed within 0.13 meV per atom in nine of ten, but about one magnetic run in fifty ended in another state."}, "notes": ["The moments are spins alone, and a site's is that within a sphere whose radius is about 0.4 of its atom's shortest bond.", "The polarisation is averaged over about 0.1 eV.", "r²SCAN can give a metal moments that are too large, or that the real one lacks, and can choose the wrong order."], "caution": "Some of these results are doubtful; see the notes after them.", "values": {"magnetic_order": "ferromagnetic", "kind_of_order_is_decided_in_this_method": false, "net_moment_μB_per_formula_unit": 1.51, "magnetisation_T": 0.14, "site_moments_μB": {"Y": 0.34, "Mg": 0.05}, "spin_polarisation_at_fermi_level_percent": 9, "list_of_orders": [{"order": "parallel spins", "energy_meV_per_magnetic_atom": 0}, {"order": "spins opposed in all of the Y–Y pairs at 3.37 Å and none at 4.92 Å", "energy_meV_per_magnetic_atom": 7.0}, {"order": "spins opposed in none of the Y–Y pairs at 3.37 Å and 3/4 at 4.92 Å", "energy_meV_per_magnetic_atom": 11.5}, {"order": "spins opposed in half of the Y–Y pairs at 3.37 Å and 3/4 at 4.92 Å (0.2 μB on Y)", "energy_meV_per_magnetic_atom": 18.5}]}, "structure": {"cell": {"a": 4.935, "b": 15.276, "c": 3.465}, "sites": [["Y", "4i", 0, 0.1103, 0], ["Mg", "4j", 0, 0.2995, 0.5], ["In", "2c", 0.5, 0, 0.5]], "relaxed_in": "r²SCAN", "starting_structure": "a calculated one from the Alexandria database"}, "ground_state": {"method": "r²SCAN", "program": "dft", "energy_above_hull_meV_per_atom": 103}, "notes_on_the_results": {"notes": ["By their coarse meshes of k-points, the list's energies can be several meV off.", "The magnetic order is undecided, since the lowest states are too close to rank with confidence. One of them has opposed spins and no net moment, and the values are for another.", "This is the lowest state found from 14 collinear starts. The list's distances and energies, per Y, are from rougher runs with fewer k-points, on the structure relaxed from parallel spins. With the two compared states relaxed and with the full k-points, the best other state lies 2.9 meV per Y higher. The list leaves out further states, from +19.6 up."]}}